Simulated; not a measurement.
{"formula": "ZnGeAs2", "space_group": "I-42d", "property": "point defect", "of": {"defect": "As on Ge's site"}, "method": {"name": "r²SCAN supercell at one k-point, searched from several starting structures in PBEsol, corrected for its size, and set against HSE06's band edges", "program": "VASP 6.6.1, with our DFT code for the band edges and the permittivity, and pydefect 0.10.1 for the correction", "known_error": "This sort of defect wasn't checked systematically, but donors' levels deeper than 0.1 eV were 0.4 eV from measured ones on average, and anion vacancies' 0.6 eV; formation energies were 0.5 eV off for Schottky and Frenkel pairs, nearly all in halides, and a like calculation of neutral oxygen vacancies was 0.8 eV off."}, "notes": ["Charges from +1 to −1 were calculated, in a supercell of 48 atoms whose images lie 10.6 Å apart. There, at one k-point, VASP relaxed eight defect structures with PBEsol, and then, with r²SCAN, the best at each charge that the defect held. A relaxation stops, often at its first step in the second functional, once it is predicted to gain under 4 meV more in the first or 8 meV in the second, and that gain is counted. One that runs out of steps may have up to 50 meV left. The size correction (after Kumagai and Oba) uses a static permittivity of 15.0 to 15.5 by axis.", "Only the nearest neighbours are listed, so longer bonds may be left out."], "caution": "Some of these results are doubtful; see the notes after them.", "values": {"host_band_gap_eV": 1.03, "stable_charges": [1, 0], "transition_levels": [{"charges": "+1/0", "above_valence_band_eV": 0.78, "below_conduction_band_eV": 0.26}], "formation_energy_with_fermi_level_at_valence_band_top_eV": {"+1": 0.27, "0": 1.05, "-1": 2.21}, "formation_energy_with_fermi_level_in_mid_gap_eV": 0.79, "growth_for_these_energies": {"favours_the_defect": "most", "chemical_potentials_from_elements_at_0_K_eV": {"As": 0.0, "Ge": -0.24}, "in_equilibrium_with": ["elemental As", "solid ZnAs₂ from the Materials Project"]}, "opposite_growth": {"chemical_potentials_from_elements_at_0_K_eV": {"As": -0.41, "Ge": 0.0}, "in_equilibrium_with": ["elemental Ge", "solid Zn₃As₂ from the Materials Project"], "adds_to_formation_energy_eV": 0.65}, "unpaired_electrons": {"+1": 0, "0": 1}, "capture_of_a_carrier": {"charge_before": 0, "captures": "hole", "zero_phonon_line_eV": 0.78, "relaxation_energy_eV": 0.12, "mean_phonon_energy_meV": 23, "huang_rhys_factor": 5.2, "classical_barrier_to_nonradiative_capture_eV": 0.92, "emission_peak_if_radiative_eV": 0.66, "emission_width_at_300_K_eV": 0.19}}, "structure": {"cell": {"a": 5.672, "c": 11.203}, "sites": [["Zn", "4a", 0, 0, 0], ["Ge", "4b", 0, 0, 0.5], ["As", "8d", 0.2509, 0.25, 0.125]], "relaxed_in": "r²SCAN", "starting_structure": "a measured one from the Crystallography Open Database"}, "ground_state": {"method": "r²SCAN", "program": "our DFT code", "energy_above_hull_meV_per_atom": 0, "magnetic_order": "none"}, "notes_on_the_results": {"notes": ["Aligned by the mean electrostatic potential, HSE06's valence-band top lies 0.18 eV below r²SCAN's, and its conduction-band bottom 0.24 eV above r²SCAN's, whose gap is 0.61 eV with the supercell's settings. Unless it is said below, a deep level stays put while those edges move, so its depth changes by that edge's shift.", "No negative state was found to be stable in the gap (though the crossing (0/−1) lies only 0.13 eV inside the conduction band).", "At a charge of +1, it has 4 As at 2.46 Å, where Ge had 4 As at 2.44 Å. At a charge of 0, with one unpaired electron and 74% of the atoms' spin on five As, it has 4 As at 2.52 Å, where Ge had 4 As at 2.44 Å.", "At a charge of 0 the defect can capture a hole from the valence-band top, which frees 0.78 eV. The atoms then move, by 1.8 amu^½ Å in mass-weighted distance, and give 0.12 eV to phonons, so the emission peaks at 0.66 eV. By the forces that set off that motion, the phonons' mean energy is 23 meV, and so the Huang–Rhys factor is 5.2. That makes the band 0.12 eV wide at half its height in the cold, and 0.19 eV at 300 K. The two states' parabolas cross 0.92 eV up, which is the classical barrier to capture without light. Any error in HSE06's gap passes into these energies. Stiff modes rule the phonons' mean energy, so the Huang–Rhys factor is a lower bound. In our tests in GaN, this method's emission peaks were 0.15 to 0.9 eV too low.", "These further numbers aren't settled. At a charge of 0 the search for a trapped electron found one that is bound by 0.17 eV, but only 16% of it lies on its leading atom. The distortion that traps the electron costs 0.16 eV, so that its light would peak at 0.71 eV.", "The remaining notes are on the crystal's structure and ground state.", "Only estimates put some other structures of this formula higher, so one may still be lower. They rest partly on a stored DFT result in our DFT code's r²SCAN+rVV10, shifted by a fit to the scale of our DFT code's r²SCAN, and partly on a structure that a learned potential relaxed, and DFT didn't.", "At its size, the gap in r²SCAN is typically 20 to 40% too narrow, by our tests, and can be under half the real one."]}, "run_times": {"this_property": ["Our DFT code, r²SCAN single point (8 atoms, 75 k-points): 9 s on 4 vCPUs (AMD EPYC).", "Our DFT code, HSE06 single point with band energies (8 atoms, 75 k-points, bands at 2 k-points): 41 s on 16 vCPUs (AMD EPYC).", "Our DFT code, r²SCAN single point with band energies (8 atoms, 5×5×5 k-mesh, bands at 4 k-points): 22 s on 4 vCPUs (AMD EPYC).", "Our DFT code, r²SCAN DFPT Γ-point phonons, permittivity and Born charges with their ground state (8 atoms, 200 k-points, 4,320-point k-mesh for the field's response in a reduced basis): 29 min on 32 vCPUs (Intel Xeon).", "pydefect, finite-size charge corrections, 14 runs: 2 to 3 s each on 4 vCPUs (AMD EPYC), summing to 34 s.", "Its runs, timed or not, include those on the perfect crystal, and any on an element, but not those behind its hull of competing phases."]}}